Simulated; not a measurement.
{"material": "amorphous Sr₀.₇Si₀.₃O₁.₃ on 4H-SiC", "family": "amorphous insulators on GaN and silicon carbide", "design": {"channel": "4H-SiC", "host": "Sr", "guest": "Si", "share": 0.3, "nitrogen": 0}, "what": "one periodic stack of amorphous Sr₀.₇Si₀.₃O₁.₃ and 4H-SiC(0001), with two interfaces", "formula": "Sr30C120H24O68Si133", "method": "Quenched from the melt with the learned potential PET-MAD, and partly relaxed in r²SCAN with the channel's inner planes held. The barriers use this stack's line-up, HSE06 edges for the channel, and dielectric-dependent PBE0 edges for the vibrating glass. The channel is two mirrored halves, whose backs are capped with hydrogen and face each other across a gap.", "check_against_measurements": {"summary": "Barriers for holes were compared with 18 photoemission values from three groups, mostly of simple oxides on GaN. A change of insulator within one group's values was 0.63 eV off, against 1.03 eV for predicting no change, but among the metal oxides alone it was hardly better than predicting no change. Barriers for electrons failed the same check (1.6 eV off, no better than no change), and oxynitrides, the interface's own dipole and the other properties are unchecked.", "properties": {"barrier for holes": {"bar": "missed, with an error in a change of 0.63 eV, where 0.5 was allowed and predicting no change gives 1.03", "least_change_taken_as_resolved": "0.65 eV"}}, "failed": {"barrier for electrons": "an error in a change of 1.63 eV, against a bar of 0.50 and 1.60 for predicting no change"}}, "known_limit": "Against 12 measured cases on GaN and SiC, ten of this method's conduction edges were within about 0.8 eV, as often high as low. MgO's was about 3 eV too low, and that of an oxide of Al and Ti 1.5 eV too high. So a change in the barrier for electrons between insulators was no better than predicting none.", "caveats": ["By our own rule, a cell is partly crystallised if its cations' strongest Bragg peak is over half a perfect crystal's. Glassy ones have 0.15 to 0.4 of it, and some lie between.", "The hybrid's gaps of these glasses can miss those of real films by about 2 eV either way. Silica's is 9.9 eV against a measured 8.9 (Afanas'ev and Stesmans, 2000), and MgO's barriers on GaN are 2.3 eV for holes and 0.1 for electrons, against a measured 1.2 and 2.8 (Supardan and colleagues, 2019)."], "quench_ps": 13.8, "partly_crystallised": false, "strongest_bragg_peak_of_the_cations": 0.255, "barriers_ev": {"electrons": -1.028, "holes": 3.651}, "r2scan_gap_at_one_k_point_ev": 1.003, "largest_force_left_ev_angstrom": 0.097, "structure_from_learned_potential": {"lattice_angstrom": [[9.228, 5.328, 0.0], [-9.228, 5.328, 0.0], [0.0, 0.0, 48.485]], "sites_fractional": [["Si", 0.0056, 0.4992, 0.5671], ["Si", 0.173, 0.8301, 0.5664], ["Si", 0.9994, 0.0008, 0.5553], ["Si", 0.1538, 0.3178, 0.5671], ["Si", 0.3362, 0.6638, 0.568], ["Si", 0.3323, 0.1615, 0.5659], ["Si", 0.4954, 0.496, 0.5673], ["Si", 0.6726, 0.838, 0.5671], ["Si", 0.5042, 0.0005, 0.564], ["Si", 0.663, 0.3301, 0.5653], ["Si", 0.8316, 0.6684, 0.5685], ["Si", 0.8271, 0.1711, 0.5644], ["C", 0.1698, 0.6651, 0.5527], ["C", 0.3347, 0.9974, 0.5521], ["C", 0.1686, 0.1646, 0.5508], ["C", 0.3263, 0.4919, 0.5541], ["C", 0.5029, 0.8316, 0.5531], ["C", 0.4978, 0.3313, 0.5528], ["C", 0.6659, 0.6667, 0.5538], ["C", 0.8334, 0.0042, 0.5516], ["C", 0.6639, 0.168, 0.5502], ["C", 0.8338, 0.5009, 0.5545], ["C", 0.0011, 0.8322, 0.5534], ["C", 0.9975, 0.3312, 0.5521], ["Si", 0.168, 0.6663, 0.5141], ["Si", 0.3339, 0.9994, 0.5135], ["Si", 0.1684, 0.168, 0.5122], ["Si", 0.3316, 0.4988, 0.5146], ["Si", 0.4998, 0.8319, 0.514], ["Si", 0.4999, 0.3332, 0.5138], ["Si", 0.6657, 0.6659, 0.5145], ["Si", 0.832, 0.0008, 0.5123], ["Si", 0.6661, 0.1675, 0.5125], ["Si", 0.833, 0.5001, 0.5146], ["Si", 0.0002, 0.8317, 0.513], ["Si", 0.0, 0.334, 0.5136], ["C", 0.1667, 0.5, 0.5004], ["C", 0.3333, 0.8333, 0.5004], ["C", 0.1667, 1.0, 0.5004], ["C", 0.3333, 0.3333, 0.5004], ["C", 0.5, 0.6667, 0.5004], ["C", 0.5, 0.1667, 0.5004], ["C", 0.6667, 0.5, 0.5004], ["C", 0.8333, 0.8333, 0.5004], ["C", 0.6667, 1.0, 0.5004], ["C", 0.8333, 0.3333, 0.5004], ["C", 0.0, 0.6667, 0.5004], ["C", 0.0, 0.1667, 0.5004], ["Si", 0.1667, 0.5, 0.4614], ["Si", 0.3333, 0.8333, 0.4614], ["Si", 0.1667, 1.0, 0.4614], ["Si", 0.3333, 0.3333, 0.4614], ["Si", 0.5, 0.6667, 0.4614], ["Si", 0.5, 0.1667, 0.4614], ["Si", 0.6667, 0.5, 0.4614], ["Si", 0.8333, 0.8333, 0.4614], ["Si", 0.6667, 1.0, 0.4614], ["Si", 0.8333, 0.3333, 0.4614], ["Si", 0.0, 0.6667, 0.4614], ["Si", 0.0, 0.1667, 0.4614], ["C", 0.1667, 0.6667, 0.4483], ["C", 0.3333, 0.0, 0.4483], ["C", 0.1667, 0.1667, 0.4483], ["C", 0.3333, 0.5, 0.4483], ["C", 0.5, 0.8333, 0.4483], ["C", 0.5, 0.3333, 0.4483], ["C", 0.6667, 0.6667, 0.4483], ["C", 0.8333, 0.0, 0.4483], ["C", 0.6667, 0.1667, 0.4483], ["C", 0.8333, 0.5, 0.4483], ["C", 0.0, 0.8333, 0.4483], ["C", 0.0, 0.3333, 0.4483], ["Si", 0.1667, 0.6667, 0.4094], ["Si", 0.3333, 0.0, 0.4094], ["Si", 0.1667, 0.1667, 0.4094], ["Si", 0.3333, 0.5, 0.4094], ["Si", 0.5, 0.8333, 0.4094], ["Si", 0.5, 0.3333, 0.4094], ["Si", 0.6667, 0.6667, 0.4094], ["Si", 0.8333, 0.0, 0.4094], ["Si", 0.6667, 0.1667, 0.4094], ["Si", 0.8333, 0.5, 0.4094], ["Si", 0.0, 0.8333, 0.4094], ["Si", 0.0, 0.3333, 0.4094], ["C", 1.0, 0.5, 0.3966], ["C", 0.1667, 0.8333, 0.3966], ["C", 0.0, 0.0, 0.3966], ["C", 0.1667, 0.3333, 0.3966], ["C", 0.3333, 0.6667, 0.3966], ["C", 0.3333, 0.1667, 0.3966], ["C", 0.5, 0.5, 0.3966], ["C", 0.6667, 0.8333, 0.3966], ["C", 0.5, 1.0, 0.3966], ["C", 0.6667, 0.3333, 0.3966], ["C", 0.8333, 0.6667, 0.3966], ["C", 0.8333, 0.1667, 0.3966], ["Si", 1.0, 0.5, 0.3575], ["Si", 0.1667, 0.8333, 0.3575], ["Si", 0.0, 0.0, 0.3575], ["Si", 0.1667, 0.3333, 0.3575], ["Si", 0.3333, 0.6667, 0.3575], ["Si", 0.3333, 0.1667, 0.3575], ["Si", 0.5, 0.5, 0.3575], ["Si", 0.6667, 0.8333, 0.3575], ["Si", 0.5, 1.0, 0.3575], ["Si", 0.6667, 0.3333, 0.3575], ["Si", 0.8333, 0.6667, 0.3575], ["Si", 0.8333, 0.1667, 0.3575], ["C", 0.1667, 0.6667, 0.3445], ["C", 0.3333, 0.0, 0.3445], ["C", 0.1667, 0.1667, 0.3445], ["C", 0.3333, 0.5, 0.3445], ["C", 0.5, 0.8333, 0.3445], ["C", 0.5, 0.3333, 0.3445], ["C", 0.6667, 0.6667, 0.3445], ["C", 0.8333, 0.0, 0.3445], ["C", 0.6667, 0.1667, 0.3445], ["C", 0.8333, 0.5, 0.3445], ["C", 0.0, 0.8333, 0.3445], ["C", 0.0, 0.3333, 0.3445], ["H", 0.1667, 0.6667, 0.3224], ["H", 0.3333, 0.0, 0.3224], ["H", 0.1667, 0.1667, 0.3224], ["H", 0.3333, 0.5, 0.3224], ["H", 0.5, 0.8333, 0.3224], ["H", 0.5, 0.3333, 0.3224], ["H", 0.6667, 0.6667, 0.3224], ["H", 0.8333, 0.0, 0.3224], ["H", 0.6667, 0.1667, 0.3224], ["H", 0.8333, 0.5, 0.3224], ["H", 0.0, 0.8333, 0.3224], ["H", 0.0, 0.3333, 0.3224], ["Si", 0.0023, 0.4973, 0.9998], ["Si", 0.1553, 0.8231, 0.9994], ["Si", 0.0015, 0.0025, 0.0017], ["Si", 0.1726, 0.3333, 0.9983], ["Si", 0.3347, 0.6723, 0.9982], ["Si", 0.3291, 0.1576, 0.9987], ["Si", 0.4994, 0.5072, 0.9982], ["Si", 0.6674, 0.8386, 0.0028], ["Si", 0.5018, 0.0026, 0.9981], ["Si", 0.6669, 0.339, 0.9966], ["Si", 0.8275, 0.6745, 0.9996], ["Si", 0.8359, 0.1721, 0.003], ["C", 0.1659, 0.6647, 0.013], ["C", 0.3303, 0.9934, 0.012], ["C", 0.1688, 0.1669, 0.0129], ["C", 0.3334, 0.5035, 0.0121], ["C", 0.5001, 0.8372, 0.0128], ["C", 0.4978, 0.3341, 0.0105], ["C", 0.6626, 0.6691, 0.0139], ["C", 0.8352, 0.0038, 0.0149], ["C", 0.6665, 0.1719, 0.0121], ["C", 0.8337, 0.5043, 0.0111], ["C", 0.9971, 0.8348, 0.0135], ["C", 0.0047, 0.3339, 0.0134], ["Si", 0.1668, 0.6663, 0.0516], ["Si", 0.3328, 0.9985, 0.0512], ["Si", 0.1676, 0.1671, 0.0517], ["Si", 0.3333, 0.5007, 0.0511], ["Si", 0.4992, 0.8337, 0.0517], ["Si", 0.4997, 0.3335, 0.0506], ["Si", 0.6654, 0.6664, 0.0522], ["Si", 0.8339, 0.0006, 0.053], ["Si", 0.6659, 0.1679, 0.0515], ["Si", 0.8331, 0.5006, 0.0509], ["Si", 0.9998, 0.8334, 0.0521], ["Si", 0.0017, 0.334, 0.0521], ["C", 0.1667, 0.5, 0.0648], ["C", 0.3333, 0.8333, 0.0648], ["C", 0.1667, 1.0, 0.0648], ["C", 0.3333, 0.3333, 0.0648], ["C", 0.5, 0.6667, 0.0648], ["C", 0.5, 0.1667, 0.0648], ["C", 0.6667, 0.5, 0.0648], ["C", 0.8333, 0.8333, 0.0648], ["C", 0.6667, 1.0, 0.0648], ["C", 0.8333, 0.3333, 0.0648], ["C", 0.0, 0.6667, 0.0648], ["C", 0.0, 0.1667, 0.0648], ["Si", 0.1667, 0.5, 0.1039], ["Si", 0.3333, 0.8333, 0.1039], ["Si", 0.1667, 1.0, 0.1039], ["Si", 0.3333, 0.3333, 0.1039], ["Si", 0.5, 0.6667, 0.1039], ["Si", 0.5, 0.1667, 0.1039], ["Si", 0.6667, 0.5, 0.1039], ["Si", 0.8333, 0.8333, 0.1039], ["Si", 0.6667, 1.0, 0.1039], ["Si", 0.8333, 0.3333, 0.1039], ["Si", 0.0, 0.6667, 0.1039], ["Si", 0.0, 0.1667, 0.1039], ["C", 0.1667, 0.6667, 0.1169], ["C", 0.3333, 0.0, 0.1169], ["C", 0.1667, 0.1667, 0.1169], ["C", 0.3333, 0.5, 0.1169], ["C", 0.5, 0.8333, 0.1169], ["C", 0.5, 0.3333, 0.1169], ["C", 0.6667, 0.6667, 0.1169], ["C", 0.8333, 0.0, 0.1169], ["C", 0.6667, 0.1667, 0.1169], ["C", 0.8333, 0.5, 0.1169], ["C", 0.0, 0.8333, 0.1169], ["C", 0.0, 0.3333, 0.1169], ["Si", 0.1667, 0.6667, 0.1558], ["Si", 0.3333, 0.0, 0.1558], ["Si", 0.1667, 0.1667, 0.1558], ["Si", 0.3333, 0.5, 0.1558], ["Si", 0.5, 0.8333, 0.1558], ["Si", 0.5, 0.3333, 0.1558], ["Si", 0.6667, 0.6667, 0.1558], ["Si", 0.8333, 0.0, 0.1558], ["Si", 0.6667, 0.1667, 0.1558], ["Si", 0.8333, 0.5, 0.1558], ["Si", 0.0, 0.8333, 0.1558], ["Si", 0.0, 0.3333, 0.1558], ["C", 1.0, 0.5, 0.1687], ["C", 0.1667, 0.8333, 0.1687], ["C", 0.0, 0.0, 0.1687], ["C", 0.1667, 0.3333, 0.1687], ["C", 0.3333, 0.6667, 0.1687], ["C", 0.3333, 0.1667, 0.1687], ["C", 0.5, 0.5, 0.1687], ["C", 0.6667, 0.8333, 0.1687], ["C", 0.5, 1.0, 0.1687], ["C", 0.6667, 0.3333, 0.1687], ["C", 0.8333, 0.6667, 0.1687], ["C", 0.8333, 0.1667, 0.1687], ["Si", 1.0, 0.5, 0.2077], ["Si", 0.1667, 0.8333, 0.2077], ["Si", 0.0, 0.0, 0.2077], ["Si", 0.1667, 0.3333, 0.2077], ["Si", 0.3333, 0.6667, 0.2077], ["Si", 0.3333, 0.1667, 0.2077], ["Si", 0.5, 0.5, 0.2077], ["Si", 0.6667, 0.8333, 0.2077], ["Si", 0.5, 1.0, 0.2077], ["Si", 0.6667, 0.3333, 0.2077], ["Si", 0.8333, 0.6667, 0.2077], ["Si", 0.8333, 0.1667, 0.2077], ["C", 0.1667, 0.6667, 0.2207], ["C", 0.3333, 0.0, 0.2207], ["C", 0.1667, 0.1667, 0.2207], ["C", 0.3333, 0.5, 0.2207], ["C", 0.5, 0.8333, 0.2207], ["C", 0.5, 0.3333, 0.2207], ["C", 0.6667, 0.6667, 0.2207], ["C", 0.8333, 0.0, 0.2207], ["C", 0.6667, 0.1667, 0.2207], ["C", 0.8333, 0.5, 0.2207], ["C", 0.0, 0.8333, 0.2207], ["C", 0.0, 0.3333, 0.2207], ["H", 0.1667, 0.6667, 0.2428], ["H", 0.3333, 0.0, 0.2428], ["H", 0.1667, 0.1667, 0.2428], ["H", 0.3333, 0.5, 0.2428], ["H", 0.5, 0.8333, 0.2428], ["H", 0.5, 0.3333, 0.2428], ["H", 0.6667, 0.6667, 0.2428], ["H", 0.8333, 0.0, 0.2428], ["H", 0.6667, 0.1667, 0.2428], ["H", 0.8333, 0.5, 0.2428], ["H", 0.0, 0.8333, 0.2428], ["H", 0.0, 0.3333, 0.2428], ["O", 0.3148, 0.1306, 0.9654], ["O", 0.8546, 0.2697, 0.8236], ["O", 0.843, 0.774, 0.8075], ["Si", 0.6312, 0.2658, 0.7429], ["Sr", 0.6269, 0.6843, 0.6315], ["Sr", 0.6694, 0.6458, 0.768], ["O", 0.6773, 0.9026, 0.6705], ["O", 0.6803, 0.9147, 0.7745], ["Si", 0.5367, 0.324, 0.8749], ["Si", 0.9702, 0.7526, 0.8196], ["Sr", 0.4602, 0.3115, 0.6351], ["O", 0.2248, 0.3168, 0.7913], ["O", 0.3393, 0.687, 0.9648], ["O", 0.9677, 0.6087, 0.8092], ["O", 0.4937, 0.4905, 0.6004], ["O", 0.1435, 0.9223, 0.8901], ["O", 0.7638, 0.333, 0.7209], ["O", 0.3484, 0.6689, 0.6013], ["O", 0.6971, 0.4153, 0.8601], ["Sr", 0.5031, 0.7054, 0.7034], ["Sr", 0.9438, 0.484, 0.8526], ["O", 0.4083, 0.5306, 0.7574], ["O", 0.6503, 0.3087, 0.5999], ["Si", 0.2373, 0.9611, 0.7886], ["Si", 0.01, 0.757, 0.8874], ["Si", 0.6403, 0.1649, 0.6171], ["O", 0.5243, 0.0165, 0.5976], ["O", 0.5067, 0.527, 0.9647], ["O", 0.1324, 0.1963, 0.7098], ["O", 0.8418, 0.1603, 0.9686], ["O", 0.4864, 0.4408, 0.8847], ["Sr", 0.2975, 0.9352, 0.9383], ["Sr", 0.6659, 0.6352, 0.8501], ["Sr", 0.2848, 0.3418, 0.8413], ["Si", 0.1369, 0.2078, 0.6757], ["O", 0.1143, 0.2626, 0.5989], ["O", 0.6519, 0.1487, 0.7636], ["O", 0.5516, 0.9335, 0.7278], ["Sr", 0.8582, 0.5039, 0.6313], ["Sr", 0.085, 0.5753, 0.7693], ["Si", 0.8695, 0.1627, 0.8444], ["Sr", 0.3211, 0.272, 0.7434], ["O", 0.6922, 0.8719, 0.9688], ["O", 0.175, 0.8306, 0.5996], ["O", 0.8479, 0.1019, 0.7377], ["O", 0.9538, 0.7328, 0.8539], ["O", 0.0596, 0.0433, 0.6624], ["Sr", 0.8614, 0.0793, 0.6343], ["Sr", 0.9506, 0.0022, 0.8902], ["O", 0.29, 0.3257, 0.6636], ["O", 0.5019, 0.9031, 0.8475], ["Sr", 0.7895, 0.5557, 0.6985], ["O", 0.731, 0.717, 0.7221], ["O", 0.7543, 0.1129, 0.8717], ["O", 0.8171, 0.0134, 0.9254], ["O", 0.8088, 0.6915, 0.967], ["Sr", 0.8775, 0.9486, 0.7015], ["Sr", 0.8986, 0.5823, 0.9419], ["O", 0.0053, 0.4782, 0.9666], ["Sr", 0.6811, 0.1695, 0.9323], ["O", 0.6714, 0.5222, 0.6584], ["O", 0.2254, 0.8365, 0.6815], ["O", 0.2927, 0.6383, 0.6709], ["Sr", 0.6212, 0.2699, 0.8091], ["Sr", 0.3311, 0.9869, 0.8549], ["Si", 0.6564, 0.9418, 0.8592], ["O", 0.7845, 0.9909, 0.8335], ["O", 0.7634, 0.2355, 0.6425], ["O", 0.394, 0.0479, 0.8034], ["Sr", 0.3507, 0.8479, 0.6325], ["Sr", 0.1847, 0.5021, 0.9383], ["Sr", 0.9519, 0.0464, 0.785], ["O", 0.9825, 0.0079, 0.9674], ["O", 0.0067, 0.5554, 0.6756], ["O", 0.6678, 0.8252, 0.8779], ["Sr", 0.0876, 0.972, 0.6171], ["O", 0.1867, 0.3297, 0.9649], ["O", 0.7924, 0.1695, 0.5968], ["O", 0.6299, 0.385, 0.764], ["O", 0.3116, 0.1482, 0.5985], ["O", 0.5149, 0.2102, 0.8995], ["O", 0.1773, 0.0344, 0.7673], ["O", 0.503, 0.108, 0.6412], ["O", 0.168, 0.6317, 0.7204], ["Sr", 0.3017, 0.923, 0.7265], ["O", 0.2354, 0.8241, 0.7737], ["O", 0.1195, 0.7926, 0.9666], ["O", 0.0214, 0.4956, 0.5998], ["O", 0.4796, 0.18, 0.7261], ["Si", 0.1712, 0.6655, 0.6863], ["O", 0.7096, 0.8709, 0.5994], ["Sr", 0.1843, 0.456, 0.6315], ["Sr", 0.6531, 0.713, 0.9315], ["Si", 0.6833, 0.0201, 0.7497], ["O", 0.8696, 0.7396, 0.9035], ["O", 0.0539, 0.6362, 0.895], ["Si", 0.3423, 0.4913, 0.7886], ["Sr", 0.4541, 0.8387, 0.7979], ["O", 0.8446, 0.6889, 0.6017], ["O", 0.4313, 0.2347, 0.8485], ["O", 0.2657, 0.5839, 0.7979], ["O", 0.6711, 0.3453, 0.9624], ["O", 0.0187, 0.2602, 0.6682], ["O", 0.5111, 0.01, 0.9644], ["Si", 0.8417, 0.0155, 0.9577], ["Sr", 0.4171, 0.3251, 0.9377], ["O", 0.0303, 0.2112, 0.8551], ["Sr", 0.6226, 0.1049, 0.6827], ["Sr", 0.9961, 0.3491, 0.7098], ["O", 0.4772, 0.5352, 0.8112], ["O", 0.1268, 0.9044, 0.8164]]}, "structure_after_r2scan": {"lattice_angstrom": [[9.228, 5.328, 0.0], [-9.228, 5.328, 0.0], [0.0, 0.0, 48.485]], "sites_fractional": [["Si", 0.0085, 0.4987, 0.567], ["Si", 0.1727, 0.8298, 0.566], ["Si", 0.999, 1.0, 0.5555], ["Si", 0.1531, 0.3158, 0.5669], ["Si", 0.3377, 0.6658, 0.5675], ["Si", 0.3346, 0.1623, 0.5656], ["Si", 0.4951, 0.4961, 0.5676], ["Si", 0.6739, 0.839, 0.5668], ["Si", 0.5044, 0.0004, 0.5637], ["Si", 0.6648, 0.3307, 0.565], ["Si", 0.8321, 0.6669, 0.5681], ["Si", 0.8272, 0.1702, 0.5638], ["C", 0.1706, 0.6656, 0.5527], ["C", 0.335, 0.9973, 0.5522], ["C", 0.1692, 0.1635, 0.551], ["C", 0.3265, 0.492, 0.5545], ["C", 0.5039, 0.8324, 0.5529], ["C", 0.4995, 0.3327, 0.553], ["C", 0.6657, 0.666, 0.5541], ["C", 0.8339, 0.0042, 0.5513], ["C", 0.6641, 0.168, 0.5502], ["C", 0.836, 0.5004, 0.5547], ["C", 0.0009, 0.8316, 0.5534], ["C", 0.998, 0.3302, 0.5521], ["Si", 0.1683, 0.6665, 0.514], ["Si", 0.334, 0.9993, 0.5135], ["Si", 0.1683, 0.1675, 0.5121], ["Si", 0.3313, 0.4985, 0.5147], ["Si", 0.5001, 0.8321, 0.5139], ["Si", 0.5002, 0.3333, 0.5139], ["Si", 0.6655, 0.6656, 0.5145], ["Si", 0.8324, 0.0009, 0.5121], ["Si", 0.6661, 0.1676, 0.5125], ["Si", 0.8333, 0.4998, 0.5145], ["Si", 0.0002, 0.832, 0.5128], ["Si", 0.0, 0.3337, 0.5135], ["C", 0.1667, 0.5, 0.5004], ["C", 0.3333, 0.8333, 0.5004], ["C", 0.1667, 1.0, 0.5004], ["C", 0.3333, 0.3333, 0.5004], ["C", 0.5, 0.6667, 0.5004], ["C", 0.5, 0.1667, 0.5004], ["C", 0.6667, 0.5, 0.5004], ["C", 0.8333, 0.8333, 0.5004], ["C", 0.6667, 1.0, 0.5004], ["C", 0.8333, 0.3333, 0.5004], ["C", 0.0, 0.6667, 0.5004], ["C", 0.0, 0.1667, 0.5004], ["Si", 0.1667, 0.5, 0.4614], ["Si", 0.3333, 0.8333, 0.4614], ["Si", 0.1667, 1.0, 0.4614], ["Si", 0.3333, 0.3333, 0.4614], ["Si", 0.5, 0.6667, 0.4614], ["Si", 0.5, 0.1667, 0.4614], ["Si", 0.6667, 0.5, 0.4614], ["Si", 0.8333, 0.8333, 0.4614], ["Si", 0.6667, 1.0, 0.4614], ["Si", 0.8333, 0.3333, 0.4614], ["Si", 0.0, 0.6667, 0.4614], ["Si", 0.0, 0.1667, 0.4614], ["C", 0.1667, 0.6667, 0.4483], ["C", 0.3333, 0.0, 0.4483], ["C", 0.1667, 0.1667, 0.4483], ["C", 0.3333, 0.5, 0.4483], ["C", 0.5, 0.8333, 0.4483], ["C", 0.5, 0.3333, 0.4483], ["C", 0.6667, 0.6667, 0.4483], ["C", 0.8333, 0.0, 0.4483], ["C", 0.6667, 0.1667, 0.4483], ["C", 0.8333, 0.5, 0.4483], ["C", 0.0, 0.8333, 0.4483], ["C", 0.0, 0.3333, 0.4483], ["Si", 0.1667, 0.6667, 0.4094], ["Si", 0.3333, 0.0, 0.4094], ["Si", 0.1667, 0.1667, 0.4094], ["Si", 0.3333, 0.5, 0.4094], ["Si", 0.5, 0.8333, 0.4094], ["Si", 0.5, 0.3333, 0.4094], ["Si", 0.6667, 0.6667, 0.4094], ["Si", 0.8333, 0.0, 0.4094], ["Si", 0.6667, 0.1667, 0.4094], ["Si", 0.8333, 0.5, 0.4094], ["Si", 0.0, 0.8333, 0.4094], ["Si", 0.0, 0.3333, 0.4094], ["C", 1.0, 0.5, 0.3966], ["C", 0.1667, 0.8333, 0.3966], ["C", 0.0, 0.0, 0.3966], ["C", 0.1667, 0.3333, 0.3966], ["C", 0.3333, 0.6667, 0.3966], ["C", 0.3333, 0.1667, 0.3966], ["C", 0.5, 0.5, 0.3966], ["C", 0.6667, 0.8333, 0.3966], ["C", 0.5, 1.0, 0.3966], ["C", 0.6667, 0.3333, 0.3966], ["C", 0.8333, 0.6667, 0.3966], ["C", 0.8333, 0.1667, 0.3966], ["Si", 1.0, 0.5, 0.3575], ["Si", 0.1667, 0.8333, 0.3575], ["Si", 0.0, 0.0, 0.3575], ["Si", 0.1667, 0.3333, 0.3575], ["Si", 0.3333, 0.6667, 0.3575], ["Si", 0.3333, 0.1667, 0.3575], ["Si", 0.5, 0.5, 0.3575], ["Si", 0.6667, 0.8333, 0.3575], ["Si", 0.5, 1.0, 0.3575], ["Si", 0.6667, 0.3333, 0.3575], ["Si", 0.8333, 0.6667, 0.3575], ["Si", 0.8333, 0.1667, 0.3575], ["C", 0.1667, 0.6667, 0.3445], ["C", 0.3333, 0.0, 0.3445], ["C", 0.1667, 0.1667, 0.3445], ["C", 0.3333, 0.5, 0.3445], ["C", 0.5, 0.8333, 0.3445], ["C", 0.5, 0.3333, 0.3445], ["C", 0.6667, 0.6667, 0.3445], ["C", 0.8333, 0.0, 0.3445], ["C", 0.6667, 0.1667, 0.3445], ["C", 0.8333, 0.5, 0.3445], ["C", 0.0, 0.8333, 0.3445], ["C", 0.0, 0.3333, 0.3445], ["H", 0.1667, 0.6667, 0.3224], ["H", 0.3333, 0.0, 0.3224], ["H", 0.1667, 0.1667, 0.3224], ["H", 0.3333, 0.5, 0.3224], ["H", 0.5, 0.8333, 0.3224], ["H", 0.5, 0.3333, 0.3224], ["H", 0.6667, 0.6667, 0.3224], ["H", 0.8333, 0.0, 0.3224], ["H", 0.6667, 0.1667, 0.3224], ["H", 0.8333, 0.5, 0.3224], ["H", 0.0, 0.8333, 0.3224], ["H", 0.0, 0.3333, 0.3224], ["Si", 0.0031, 0.4961, 0.9999], ["Si", 0.1544, 0.8223, 0.9997], ["Si", 0.0017, 0.0011, 0.002], ["Si", 0.1701, 0.3311, 0.9989], ["Si", 0.3346, 0.6729, 0.9987], ["Si", 0.3271, 0.1569, 0.9986], ["Si", 0.4968, 0.5063, 0.9984], ["Si", 0.6667, 0.8373, 0.0031], ["Si", 0.5023, 0.0025, 0.9986], ["Si", 0.6683, 0.3384, 0.9971], ["Si", 0.8268, 0.6723, 0.9997], ["Si", 0.8359, 0.171, 0.0034], ["C", 0.1656, 0.6644, 0.0131], ["C", 0.3299, 0.9933, 0.0118], ["C", 0.1682, 0.1656, 0.0131], ["C", 0.3318, 0.5029, 0.0121], ["C", 0.5003, 0.8369, 0.013], ["C", 0.4975, 0.3336, 0.0099], ["C", 0.662, 0.6678, 0.0137], ["C", 0.835, 0.0027, 0.0149], ["C", 0.667, 0.1714, 0.0122], ["C", 0.8345, 0.5036, 0.011], ["C", 0.9961, 0.8333, 0.0135], ["C", 0.0037, 0.3329, 0.0137], ["Si", 0.1667, 0.666, 0.0517], ["Si", 0.3325, 0.9982, 0.0512], ["Si", 0.1673, 0.1667, 0.0519], ["Si", 0.3329, 0.5006, 0.0513], ["Si", 0.4991, 0.8336, 0.0519], ["Si", 0.4994, 0.3333, 0.0506], ["Si", 0.6653, 0.6662, 0.0522], ["Si", 0.834, 0.0004, 0.0531], ["Si", 0.666, 0.1679, 0.0517], ["Si", 0.8334, 0.5006, 0.051], ["Si", 0.9995, 0.8331, 0.0521], ["Si", 0.0016, 0.3338, 0.0522], ["C", 0.1667, 0.5, 0.0648], ["C", 0.3333, 0.8333, 0.0648], ["C", 0.1667, 1.0, 0.0648], ["C", 0.3333, 0.3333, 0.0648], ["C", 0.5, 0.6667, 0.0648], ["C", 0.5, 0.1667, 0.0648], ["C", 0.6667, 0.5, 0.0648], ["C", 0.8333, 0.8333, 0.0648], ["C", 0.6667, 1.0, 0.0648], ["C", 0.8333, 0.3333, 0.0648], ["C", 0.0, 0.6667, 0.0648], ["C", 0.0, 0.1667, 0.0648], ["Si", 0.1667, 0.5, 0.1039], ["Si", 0.3333, 0.8333, 0.1039], ["Si", 0.1667, 1.0, 0.1039], ["Si", 0.3333, 0.3333, 0.1039], ["Si", 0.5, 0.6667, 0.1039], ["Si", 0.5, 0.1667, 0.1039], ["Si", 0.6667, 0.5, 0.1039], ["Si", 0.8333, 0.8333, 0.1039], ["Si", 0.6667, 1.0, 0.1039], ["Si", 0.8333, 0.3333, 0.1039], ["Si", 0.0, 0.6667, 0.1039], ["Si", 0.0, 0.1667, 0.1039], ["C", 0.1667, 0.6667, 0.1169], ["C", 0.3333, 0.0, 0.1169], ["C", 0.1667, 0.1667, 0.1169], ["C", 0.3333, 0.5, 0.1169], ["C", 0.5, 0.8333, 0.1169], ["C", 0.5, 0.3333, 0.1169], ["C", 0.6667, 0.6667, 0.1169], ["C", 0.8333, 0.0, 0.1169], ["C", 0.6667, 0.1667, 0.1169], ["C", 0.8333, 0.5, 0.1169], ["C", 0.0, 0.8333, 0.1169], ["C", 0.0, 0.3333, 0.1169], ["Si", 0.1667, 0.6667, 0.1558], ["Si", 0.3333, 0.0, 0.1558], ["Si", 0.1667, 0.1667, 0.1558], ["Si", 0.3333, 0.5, 0.1558], ["Si", 0.5, 0.8333, 0.1558], ["Si", 0.5, 0.3333, 0.1558], ["Si", 0.6667, 0.6667, 0.1558], ["Si", 0.8333, 0.0, 0.1558], ["Si", 0.6667, 0.1667, 0.1558], ["Si", 0.8333, 0.5, 0.1558], ["Si", 0.0, 0.8333, 0.1558], ["Si", 0.0, 0.3333, 0.1558], ["C", 1.0, 0.5, 0.1687], ["C", 0.1667, 0.8333, 0.1687], ["C", 0.0, 0.0, 0.1687], ["C", 0.1667, 0.3333, 0.1687], ["C", 0.3333, 0.6667, 0.1687], ["C", 0.3333, 0.1667, 0.1687], ["C", 0.5, 0.5, 0.1687], ["C", 0.6667, 0.8333, 0.1687], ["C", 0.5, 1.0, 0.1687], ["C", 0.6667, 0.3333, 0.1687], ["C", 0.8333, 0.6667, 0.1687], ["C", 0.8333, 0.1667, 0.1687], ["Si", 1.0, 0.5, 0.2077], ["Si", 0.1667, 0.8333, 0.2077], ["Si", 0.0, 0.0, 0.2077], ["Si", 0.1667, 0.3333, 0.2077], ["Si", 0.3333, 0.6667, 0.2077], ["Si", 0.3333, 0.1667, 0.2077], ["Si", 0.5, 0.5, 0.2077], ["Si", 0.6667, 0.8333, 0.2077], ["Si", 0.5, 1.0, 0.2077], ["Si", 0.6667, 0.3333, 0.2077], ["Si", 0.8333, 0.6667, 0.2077], ["Si", 0.8333, 0.1667, 0.2077], ["C", 0.1667, 0.6667, 0.2207], ["C", 0.3333, 0.0, 0.2207], ["C", 0.1667, 0.1667, 0.2207], ["C", 0.3333, 0.5, 0.2207], ["C", 0.5, 0.8333, 0.2207], ["C", 0.5, 0.3333, 0.2207], ["C", 0.6667, 0.6667, 0.2207], ["C", 0.8333, 0.0, 0.2207], ["C", 0.6667, 0.1667, 0.2207], ["C", 0.8333, 0.5, 0.2207], ["C", 0.0, 0.8333, 0.2207], ["C", 0.0, 0.3333, 0.2207], ["H", 0.1667, 0.6667, 0.2428], ["H", 0.3333, 0.0, 0.2428], ["H", 0.1667, 0.1667, 0.2428], ["H", 0.3333, 0.5, 0.2428], ["H", 0.5, 0.8333, 0.2428], ["H", 0.5, 0.3333, 0.2428], ["H", 0.6667, 0.6667, 0.2428], ["H", 0.8333, 0.0, 0.2428], ["H", 0.6667, 0.1667, 0.2428], ["H", 0.8333, 0.5, 0.2428], ["H", 0.0, 0.8333, 0.2428], ["H", 0.0, 0.3333, 0.2428], ["O", 0.3125, 0.13, 0.9652], ["O", 0.8476, 0.2491, 0.8252], ["O", 0.8565, 0.7801, 0.8057], ["Si", 0.6412, 0.2682, 0.743], ["Sr", 0.6458, 0.6871, 0.6296], ["Sr", 0.6704, 0.6432, 0.7684], ["O", 0.6993, 0.9129, 0.6709], ["O", 0.6884, 0.9168, 0.7758], ["Si", 0.545, 0.3167, 0.8748], ["Si", 0.9746, 0.7442, 0.8176], ["Sr", 0.4718, 0.3136, 0.6348], ["O", 0.2288, 0.3055, 0.7956], ["O", 0.3405, 0.6918, 0.9651], ["O", 0.9617, 0.5968, 0.8062], ["O", 0.4904, 0.4906, 0.601], ["O", 0.1413, 0.9093, 0.8883], ["O", 0.78, 0.342, 0.7224], ["O", 0.3531, 0.6747, 0.6008], ["O", 0.705, 0.4071, 0.8599], ["Sr", 0.5272, 0.7154, 0.6997], ["Sr", 0.9594, 0.4783, 0.8499], ["O", 0.404, 0.5258, 0.762], ["O", 0.6558, 0.3104, 0.5999], ["Si", 0.2522, 0.9529, 0.7894], ["Si", 0.0085, 0.7439, 0.8852], ["Si", 0.648, 0.1654, 0.6165], ["O", 0.5262, 0.018, 0.5973], ["O", 0.4994, 0.5255, 0.9647], ["O", 0.1471, 0.2051, 0.7102], ["O", 0.8436, 0.1584, 0.9688], ["O", 0.4947, 0.4329, 0.8854], ["Sr", 0.3017, 0.9336, 0.9397], ["Sr", 0.6769, 0.6316, 0.8535], ["Sr", 0.2881, 0.3383, 0.846], ["Si", 0.1538, 0.2152, 0.676], ["O", 0.1135, 0.2581, 0.5989], ["O", 0.6617, 0.1505, 0.7633], ["O", 0.57, 0.9354, 0.7276], ["Sr", 0.87, 0.5056, 0.6305], ["Sr", 0.0997, 0.5687, 0.7688], ["Si", 0.8655, 0.1531, 0.8483], ["Sr", 0.3328, 0.2718, 0.7448], ["O", 0.6919, 0.8705, 0.969], ["O", 0.1729, 0.8305, 0.5995], ["O", 0.8635, 0.1039, 0.7398], ["O", 0.954, 0.7173, 0.8517], ["O", 0.0775, 0.0502, 0.6631], ["Sr", 0.8794, 0.0926, 0.6331], ["Sr", 0.9539, 0.9927, 0.8923], ["O", 0.3081, 0.3338, 0.6644], ["O", 0.5041, 0.8872, 0.8485], ["Sr", 0.8072, 0.5618, 0.6986], ["O", 0.7451, 0.721, 0.723], ["O", 0.7425, 0.1013, 0.8742], ["O", 0.8195, 0.0113, 0.9258], ["O", 0.8068, 0.6845, 0.9667], ["Sr", 0.8957, 0.957, 0.7019], ["Sr", 0.9113, 0.5883, 0.9421], ["O", 0.009, 0.477, 0.9664], ["Sr", 0.6901, 0.1682, 0.9334], ["O", 0.6851, 0.5272, 0.659], ["O", 0.2385, 0.8402, 0.6829], ["O", 0.305, 0.6425, 0.6706], ["Sr", 0.6254, 0.2667, 0.8095], ["Sr", 0.3418, 0.9823, 0.8559], ["Si", 0.6544, 0.9288, 0.8627], ["O", 0.7962, 0.9787, 0.8394], ["O", 0.7719, 0.2379, 0.6423], ["O", 0.4067, 0.0363, 0.805], ["Sr", 0.3523, 0.8511, 0.6313], ["Sr", 0.1958, 0.5003, 0.9394], ["Sr", 0.9606, 0.042, 0.7855], ["O", 0.983, 0.0036, 0.9675], ["O", 0.0193, 0.5606, 0.6756], ["O", 0.6574, 0.8104, 0.882], ["Sr", 0.0968, 0.9816, 0.6164], ["O", 0.18, 0.3239, 0.9656], ["O", 0.793, 0.1685, 0.5966], ["O", 0.627, 0.3795, 0.7644], ["O", 0.3189, 0.1519, 0.5986], ["O", 0.5217, 0.2006, 0.8989], ["O", 0.1969, 0.0318, 0.7684], ["O", 0.513, 0.1086, 0.6413], ["O", 0.1787, 0.63, 0.7203], ["Sr", 0.3237, 0.9233, 0.7273], ["O", 0.2519, 0.8174, 0.7739], ["O", 0.1194, 0.7924, 0.9667], ["O", 0.0304, 0.4943, 0.5997], ["O", 0.493, 0.1825, 0.7252], ["Si", 0.184, 0.6687, 0.6865], ["O", 0.7144, 0.8752, 0.5991], ["Sr", 0.2068, 0.4616, 0.6298], ["Sr", 0.6523, 0.7082, 0.9332], ["Si", 0.6958, 0.0221, 0.7506], ["O", 0.8663, 0.7265, 0.9006], ["O", 0.051, 0.6223, 0.8929], ["Si", 0.3409, 0.4812, 0.7933], ["Sr", 0.4601, 0.8222, 0.7996], ["O", 0.8434, 0.6836, 0.6015], ["O", 0.4353, 0.2294, 0.8488], ["O", 0.2568, 0.5662, 0.8036], ["O", 0.6745, 0.3449, 0.9625], ["O", 0.0357, 0.2667, 0.6679], ["O", 0.5144, 0.0134, 0.9647], ["Si", 0.8432, 0.0131, 0.9584], ["Sr", 0.4545, 0.3253, 0.9397], ["O", 0.027, 0.2213, 0.8608], ["Sr", 0.6339, 0.1097, 0.682], ["Sr", 0.0101, 0.3547, 0.709], ["O", 0.4791, 0.5324, 0.8153], ["O", 0.1377, 0.8884, 0.8163]]}, "definitions": "The barrier for holes is the channel's valence edge less the insulator's, and that for electrons is the insulator's conduction edge less the channel's. By our own rule, the glass's valence edge passes over one filled level for every 20 anions, which in oxides usually puts it 0.2 to 0.7 eV under the highest, and with nitrogen can put it further. Its conduction edge passes over up to as many empty levels that are spread over fewer than ten atoms.", "run_times": ["r²SCAN and HSE06 on the channel's crystal (8 atoms): 8 s on 16 vCPUs (Intel Xeon).", "melt, quench and vibrations of the glass with PET-MAD, 6 runs (106 atoms): 1,825 to 1,887 s each on 4 vCPUs (AMD EPYC).", "r²SCAN relaxation of the glass in the DFT code, 6 runs (106 atoms): 138 to 912 s each on 16 vCPUs (AMD EPYC, Intel Xeon).", "levels of the glass in the DFT code, once with HSE06 and twice with dielectric-dependent PBE0, 6 runs (106 atoms): 237 to 476 s each on 16 vCPUs (AMD EPYC, Intel Xeon).", "melt and quench of the insulator on the channel with PET-MAD, 10 runs (279 atoms): 825 to 1,529 s each on 16 vCPUs (AMD EPYC, Intel Xeon).", "r²SCAN relaxation of the stack in the DFT code, 10 runs (375 atoms): 237 to 574 s each on 16 vCPUs (Intel Xeon)."]}